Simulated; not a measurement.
{"formula": "CuZnP", "space_group": "P3m1", "property": "optical response and colour of a metal", "method": {"name": "r²SCAN", "program": "dft", "known_error": "In our tests on 21 metals, its reflectance near 633 nm missed the measured one by 4 percentage points in the median, but by 19 to 28 in copper, TiN and AuAl₂, and in an earlier test by 38 in VN."}, "notes": ["The spectrum is that of independent particles, without local fields or spin–orbit coupling. The free electrons' damping isn't calculated, but taken as 0.1 eV. The transitions between bands are smeared by 0.1 eV, and their lifetimes, which would smooth peaks and dips, are left out.", "A reflectance is a flat surface's at normal incidence, and the colour is that of its mirror reflection in daylight. They and ε are means over polarisations. The film is free-standing and has that mean ε, and the sunlight is AM1.5G. The sphere is far smaller than the wavelength, and a value for a range is a mean over photon energy. The dip is the lowest clear local minimum from 390 to 750 nm, and its place is only rough.", "r²SCAN puts the filled d bands of Cu too high, so any transitions from them begin too low, in a true metal by some tenths of an eV.", "The lowest plasmon is taken as the first energy at which ε₁ rises through zero with an ε₂ under 2, or under 5 if that zero is sharp. The strongest peak of energy loss can lie far higher."], "structure": {"cell": {"a": 3.914, "c": 6.999}, "sites": [["Cu", "1a", 0, 0, 0], ["Cu", "1b", "1/3", "2/3", 0.1583], ["Zn", "1a", 0, 0, 0.3583], ["Zn", "1c", "2/3", "1/3", 0.654], ["P", "1b", "1/3", "2/3", 0.4969], ["P", "1c", "2/3", "1/3", 0.9858]], "relaxed_in": "r²SCAN", "starting_structure": "a calculated one from the Alexandria database"}, "values": {"unscreened_plasma_energy_of_free_electrons_eV": 3.94, "least_unscreened_plasma_energy_over_polarisations_eV": 2.98, "polarisation_of_plasmon_and_onset": "across c", "lowest_plasmon_eV": 1.08, "interband_onset_eV": null, "width_of_clear_window_above_plasmon_eV": 0.07, "reflectance_percent": {"450 nm": 45, "550 nm": 43, "633 nm": 43, "650 nm": 42}, "permittivity_at_633_nm": {"ε1": 16, "ε2": 13}, "dip_in_reflectance": {"wavelength_nm": 390, "reflectance_percent": 42}, "interband_ε2": {"0.5 eV": 14, "0.75 eV": 1.4, "1 eV": 0.37, "1.25 eV": 1.6, "1.5 eV": 5.6, "2 eV": 14, "3 eV": 14, "5 eV": 11}, "colour_CIELAB": {"L*": 72, "a*": 0, "b*": -1, "C*": 1}, "sunlight_absorbed_by_an_opaque_piece_percent": 56, "daylight_through_a_10_nm_film_percent": 27, "width_of_hyperbolic_range_eV": 0.24, "absorption_of_a_small_sphere_in_water_um2_per_um3": {"400 to 700 nm": 9.7, "700 to 1350 nm": 6.2}, "mean_interband_ε2_from_800_to_2500_nm": 3.0}, "ground_state": {"method": "r²SCAN", "program": "dft", "energy_above_hull_meV_per_atom": 66, "magnetic_order": "none"}, "notes_on_the_results": {"notes": ["The free electrons' plasma energy is 3.94 eV (4.3 across c and 3.0 along c). The plasmon is given for light polarised across c, where the crystal conducts best. With the transitions between bands, the lowest plasmon lies at 1.08 eV, where that polarisation's ε₁ rises through zero and ε₂, with the free electrons' part, is 2.1. With such a loss a zero counts only if its width is under a fifth of its energy, and this one's width is 0.09 eV, which depends on the assumed damping. By axis, the lowest plasmons are: 1.08 eV across c and 0.74 eV along c.", "Up to 8 eV, the mean ε₂ of the transitions between bands has local peaks of 17 at 0.4 eV, 18 at 2.5 eV and 18 at 3.6 eV. For light polarised across c, the ε₂ of the transitions between bands is already over 1 at 0.3 eV, the lowest energy that is looked at, so no onset is given. But it falls under 1 higher up. Counting only energies below 5 eV, it stays there longest from 0.83 eV, and that stretch ends at 1.14 eV. It stays under 1 from the plasmon up to 1.14 eV, which is a clear window of 0.07 eV, less than the transitions are smeared by.", "At 633 nm, depending on the polarisation, it reflects 41% across c and 48% along c, a contrast of 6 points by the unrounded values.", "Between 0.5 and 5 eV, a small sphere of it in water absorbs with its most prominent peak at 1.01 eV, where its cross-section for each volume is 32 μm² per μm³ and ε is −3.2 + 2.2i for the polarisation that absorbs most. By 5 eV that cross-section has risen further, to 48. The sphere's plasmon needs ε₁ near −3.5 and a small ε₂.", "From 0.79 eV to 1.03 eV the crystal is hyperbolic: ε₁ is negative for one polarisation and positive for another, and in both larger in size than ε₂. The loss matters least at 0.87 eV, where ε is −12 + 3.4i across c and 4.9 + 1.4i along c. Its lower end is set by the positive ε₁, and just beyond it ε is 1.7 + 1.9i along c. Its upper end is set by the negative ε₁, and just beyond it ε is −1.7 + 2.2i across c."]}, "run_times": {"this_property": ["r²SCAN single point with independent-particle optics (6 atoms, 847 k-points, 66 bands, k·p interpolation between the k-points): 95 s on 4 vCPUs (Intel Xeon)."]}}